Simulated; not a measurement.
{"fragment": "SiIN(C(CH3)(NCH3))(CH3)", "formula": "SiC4H9N2I", "face": "δ-Ni₂Si(100)", "about": "Part of a network of reactions for the thermal atomic layer deposition of Ni2Si on itself. The slab was cut from the crystal at rev-vdW-DF2's lattice (a = 5.016, b = 3.715, c = 7.040 Å), and is 6.9 Å thick, with its lowest 44% of atoms held and Ni outermost. In rev-vdW-DF2 it had the lowest surface energy, by only 1 to 3%, of 57 endings of 9 low-index faces that aren't polar, each in its smallest cell, at chemical potentials midway between those of the film's equilibria with its two neighbouring solids. In rev-vdW-DF2's tests of this slab with Cl, CO and an adatom, a finer k-mesh than the energies' moved an energy of adsorption by up to 0.007 eV (0.5%), a wider cell (where the site was the same) by 0.009 eV (0.7%), and more held layers by 0.07 eV (5.0%), where the percentages are of those energies' mean size. The film is taken to be this form of the crystal, though it may grow in another, or be amorphous.", "method": "Plane-wave PAW DFT. rev-vdW-DF2 made the structures and vibrations, from starts that learned potentials proposed, and r²SCAN+rVV10, optB88-vdW and RPBE are single points on those structures. optB88-vdW is close kin to rev-vdW-DF2, so their agreement shows little, and RPBE has no dispersion, so it binds large fragments too weakly. A star marks what is adsorbed. Each fragment is alone in its cell on a clean face, where a film that grows is crowded and rough. Energies are electronic, with no zero-point energy unless they say so. The slab is Ni48Si24, with its lowest 32 atoms held, in a cell of 1.05 nm² by 25 Å, with a dipole correction. Its k-mesh is 2×2 shifted for structures and 3×3 for energies, which are extrapolated from a Gaussian smearing of 0.2 eV. Each energy had a search for lower electronic states. rev-vdW-DF2's also tested for a magnet, and the other methods have spin only where it found one. Free molecules and solids were relaxed in rev-vdW-DF2 too, in cells and meshes of their own, and each method has one cutoff for them and the slab. Atoms count as bonded within 1.22 times the sum of their covalent radii plus 0.1 Å, and hollows of different stacking aren't told apart. Wavenumbers are with the slab held still, so by the reduced mass the stretch of a bond to one of its atoms is too low, by up to about half where that atom is much the lighter.", "search": "The learned potential PET-MAD relaxed 112 starts, which were made by docking it at random sites. It then tried 96 changes to the lowest. Another learned potential relaxed 144 more starts. DFT relaxed 5 of the proposed structures.", "known_errors": ["Against 9 binding energies of H, O and small molecules on Ru, Rh and Ir, derived from measurements, the mean absolute error was 0.33 eV (29% of the mean size) in rev-vdW-DF2, 0.49 (43%) in r²SCAN+rVV10, 0.33 (29%) in optB88-vdW and 0.29 (25%) in RPBE. In rev-vdW-DF2, all of them were too strong. RPBE's error is mostly that of NH₃ and two alkanes, which it binds too weakly or not at all. In rev-vdW-DF2, 7 differences between them of over 0.2 eV (0.61 on average) were 25% off, and 100% had the right sign. So rev-vdW-DF2 missed our pass mark (0.2 eV and 25%, with differences under 50% off and 85% right in sign). Trends between faces are barely tested. No measured case had a halogen, a precursor or a large ligand, or was on Mo or a compound.", "A random 75 early fragments were searched again, about three times as hard and from another seed. In rev-vdW-DF2 that found a state over 0.1 eV lower (3% of a mean formation energy) in 6 of them, by at most 0.8 eV. The larger ones among them had had about 50 to 65 starts on PET-MAD, where later ones have 112."], "first_starts_that_became_something_else_on_PET-MAD": {"SiN(C(CH3)(NCH3))(CH3)* + I*": 45, "[CH3][N]1[Si]2[N]([CH3])[C]12[CH3]* + I*": 6, "[CH3][N]1[C]2([CH3])[N]([CH3])[Si]12[I]*": 4, "Me-amd* + SiI*": 1, "others": 2}, "formation_energy_eV": {"reaction": "4 CH4(g) + 2 NH3(g) + SiH4(g) + HI(g) → SiIN(C(CH3)(NCH3))(CH3)* + 9 H2(g)", "rev-vdW-DF2": 0.63, "r²SCAN+rVV10": 0.94, "optB88-vdW": 0.62, "RPBE": 3.38, "range": "2.76 eV, 198% of their mean size (0.32 eV without RPBE)", "signs": "agree"}, "in_rev-vdW-DF2": {"bonded": "N to 1 Ni; Si to 3 Ni and 1 Si; I to 2 Ni", "bonds_to_the_slab_Å": {"N5–Ni(s)": [1.97], "Si16–Ni(s)": [2.15, 2.25, 2.44], "Si16–Si(s)": [2.85], "I17–Ni(s)": [2.55, 2.87]}, "own_bonds_Å": {"C1–N5": 1.46, "N5–C6": 1.32, "C6–C7": 1.5, "C6–N11": 1.36, "N11–C12": 1.46, "N11–Si16": 1.79, "Si16–I17": 3.04}, "bader_charge_e": 0.22, "bader_charges_e": {"C1": 0.33, "N5": -1.1, "C6": 1.02, "C7": 0.02, "N11": -1.44, "C12": 0.33, "Si16": 1.14, "I17": -0.29}, "work_function_eV": {"clean": 4.95, "with_it": 3.73}, "d_band_centre_of_the_bonded_atoms_when_clean_eV": -1.55, "largest_move_of_a_slab_atom_Å": 0.45, "wavenumbers_cm-1": "29 42 56 61 86 99 102 128 138 190 200 207 222 246 303 325 353 391 475 537 565 670 833 964 1007 1030 1072 1098 1108 1138 1179 1339 1360 1374 1407 1413 1420 1426 1439 1447 1455 1544 2876 2919 2938 2951 2979 2983 3013 3015 3073", "poses_and_their_eV_above_it_on_the_structures_mesh": [["N to 1 Ni; Si to 3 Ni and 1 Si; I to 2 Ni", 0.0], ["N to 1 Ni and 1 Si; Si to 3 Ni and 3 Si; I to 1 Ni", 0.01], ["N to 1 Ni; Si to 3 Ni and 1 Si", 0.14], ["N to 1 Ni (×2); Si to 4 Ni and 1 Si", 0.16]], "structure_Å": "C1 0.00 0.00 2.43; H2 0.21 0.99 1.98; H3 0.02 0.12 3.52; H4 -1.01 -0.30 2.11; N5 1.02 -0.94 1.97; C6 1.21 -2.06 2.64; C7 0.30 -2.52 3.74; H8 -0.66 -1.99 3.73; H9 0.77 -2.38 4.73; H10 0.09 -3.59 3.62; N11 2.29 -2.83 2.33; C12 2.53 -4.11 2.98; H13 1.77 -4.86 2.68; H14 3.51 -4.49 2.64; H15 2.55 -4.03 4.08; Si16 3.42 -2.19 1.10; I17 4.03 0.61 2.12; Ni(s) 2.08 -0.53 0.36; Ni(s) 2.98 -2.39 -1.29; Si(s) 4.67 -0.81 -1.06; Ni(s) 5.05 -3.05 0.00; Ni(s) 4.07 1.29 -0.34"}, "run_times": ["a search for a fragment's poses with the learned potential PET-MAD (89 atoms): 966 s on 16 vCPUs (AMD EPYC).", "relaxations with a learned potential, and not DFT (89 atoms): 26 s on one shared H100.", "rev-vdW-DF2 relaxation of a slab, 6 runs (72 to 89 atoms): 23 to 319 s each on 16 vCPUs (AMD EPYC, Intel Xeon).", "rev-vdW-DF2 single point on a slab, with a search for lower electronic states, 4 runs (72 to 89 atoms): 17 to 947 s each on 16 vCPUs (AMD EPYC, Intel Xeon).", "r²SCAN+rVV10 single point on a slab, with a search for lower electronic states, 2 runs (72 to 89 atoms): 100 to 285 s each on 16 vCPUs (AMD EPYC, Intel Xeon).", "optB88-vdW single point on a slab, with a search for lower electronic states, 2 runs (72 to 89 atoms): 37 to 101 s each on 16 vCPUs (AMD EPYC, Intel Xeon).", "RPBE single point on a slab, with a search for lower electronic states, 2 runs (72 to 89 atoms): 30 to 54 s each on 16 vCPUs (AMD EPYC).", "rev-vdW-DF2 force constants of an adsorbate by finite differences in the DFT code, 3 runs (89 atoms): 580 to 1,855 s each on 16 vCPUs (AMD EPYC, Intel Xeon)."]}